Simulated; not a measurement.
{"formula": "Y3InN", "space_group": "Pm-3m", "property": "Bader charges", "method": {"name": "r²SCAN, with Bader's analysis of the density", "program": "our DFT code", "known_error": "In our tests on over 100 crystals, our DFT code's and VASP's mean charges of an element differed by 0.01 e in the median, and by about 0.3 e at most, in perchlorates, where our DFT code's match a calculation with all the electrons."}, "notes": ["A Bader charge is not an oxidation state: in a salt it's usually smaller, and in an alloy it also counts how the atoms share the space.", "Our own script averages the atoms' charges, and gives any maximum of the density on a bond between two like atoms of a non-metal or metalloid to those atoms.", "Electrons between the atoms, as in an electride, count as an atom's unless the density has a maximum there."], "structure": {"cell": {"a": 4.81}, "sites": [["Y", "3c", 0, 0.5, 0.5], ["In", "1a", 0, 0, 0], ["N", "1b", 0.5, 0.5, 0.5]], "relaxed_in": "r²SCAN", "starting_structure": "a calculated one, made by putting other elements into a structure from the Materials Project or the Crystallography Open Database and relaxing it with the learned potential PET-OMat"}, "values": {"mean_charges_e": {"Y": 1.5, "In": -2.41, "N": -2.1}, "mean_basin_volumes_Å3": {"Y": 17.3, "In": 43.4, "N": 16.0}}, "ground_state": {"method": "r²SCAN", "program": "our DFT code", "energy_above_hull_meV_per_atom": 0, "magnetic_order": "none"}, "run_times": {"this_property": ["Our DFT code, r²SCAN single point with Bader charges (5 atoms, 864 k-points): 3 s on 4 vCPUs (AMD EPYC)."]}}